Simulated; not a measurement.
{"film": "amorphous InGaZnO₄ of low density (4.75 g/cm³)", "defect": "an oxygen vacancy", "method": "Plane-wave PAW DFT in VASP 6.6.1, with the potentials In_d, Ga_d_GW, Zn, O and H, at 450 eV, in a periodic amorphous cell of about 72 metal atoms, made self-consistent at the one k-point (¼, ¼, ¼). Each run begins with a rough one in PBEsol, which in a charged cell gives a BRMIX warning, as it starts from neutral atoms. Every run is a single point at a structure that r²SCAN relaxed in our DFT code, in a cell that a learned potential had quenched. A defect's structure is a minimum from a search about one site. It needn't be the lowest there, nor its charge the stable one. The cell has one defect for about 100 O, and a uniform background cancels any charge. Its O are matched to the perfect film's by the least movement, which also names any vacant site, and a distance from the defect is from the nearest of that site and its H. The O K edge is the absorption of X-rays by one O's 1s electron, in the dipole approximation, as the mean of three polarisations. The cell is made self-consistent, without spin, with a whole 1s electron or half of one taken from that O and from the cell, in the meta-GGA r²SCAN or LAK. With that density held, the empty levels are found at four special k-points. A line's energy is its level, plus the cost in total energy of the whole hole in the same functional, plus one constant for each method, which puts crystalline ZnO's highest peak at 537.6 eV, the median of seven published spectra, which span 1.1 eV. Lines are Gaussians, 1 eV wide at half height, and there are no vibrations or excitations of a second electron. Everything is for 528 to 548 eV. The edge is where the cross-section first reaches 0.25 Mb, the mean energy is weighted by it, and a peak is a maximum that stands out by 3% of the highest. An initial-state shift is the depth of r²SCAN's 1s level with no hole, less the mean in the perfect cell. For that, the levels of the half of the atoms that lie furthest from the defect are aligned with the perfect cell's. The O is the hydroxyl's, or at a vacancy the one within 4 Å whose level the vacancy changes most, up or down. It's compared with the O at the same site of the perfect film. A film's spectrum would be the mean over all its O. The initial-state shifts aren't corrected for the charged defect's periodic images or background. In, Ga and Zn count as bonded to O within 2.65, 2.35 and 2.5 Å, and to H within 2.45, 2.2 and 2.25, and H to O within 1.3.", "film's_making": "The film is modelled by 8 cubic, periodic and stoichiometric cells of 168 atoms, with no surface and no hydrogen of their own. A learned potential cooled each from a melt, at 10 K/ps from 1,900 to 700 K, in a swollen box that it then released, which left it less dense, with wider voids. r²SCAN relaxed the cells to zero pressure, though a cube keeps a shear stress of about 1 GPa, and aged them: it put a vacancy (neutral, and +2) or a proton at each O, or a hydride beside each metal atom, relaxed, undid that and relaxed again, and kept any form that was over 0.04 eV lower with no O–O or metal–metal bond. A wider search can still find lower ones. A sputtered or ALD film isn't made so, and its structure may differ.", "known_errors": "At three sites in r²SCAN with a whole hole, a 3×3×3 mesh in place of the four k-points changed the cross-section by 1% on average, and moved the edge and peaks by at most 0.1 eV, though a faint peak can come or go. No larger cell was tried, and no second code has repeated a spectrum.", "lab_check": "Six measured peaks of crystalline β-Ga₂O₃, In₂O₃ and Mg(OH)₂ were compared with our nearest ones. On the scale that we had fixed beforehand, from the highest peaks of ZnO and MgO, r²SCAN's with a whole hole were 1.0 eV off on average, or 30% of the peaks' spacing, which misses our bar of 15%. That matched different peaks of MgO, so after seeing the spectra we set the scale here on ZnO alone. On it the miss is 0.5 eV (15%) with a whole hole in either functional, which is no fresh test. Half a hole does as well on the oxides, but gives no separate first peak in the hydroxide. The heights weren't checked, and we found no measured spectrum of a film like these or of a defect.", "series": "O K edges: oxygen vacancies in amorphous InGaZnO₄ of low density (4.75 g/cm³)", "cell": {"name": "cell 7, site 124", "atoms_with_no_defect": "In24 Ga24 Zn24 O96", "side_Å": 13.74, "film's_density_g/cm³": 4.75}, "charge": "+2", "metals_about_the_vacant_site_in_the_perfect_film": "In3Ga", "atoms_within_4_Å_of_the_defect_or_described_below,_by_their_numbers_in_this_cell,_xyz_in_Å": "the vacant site: 0.00 0.00 0.00; O 115: -1.44 -0.47 -0.44; In 0: -1.38 0.78 1.27; O 109: 0.42 0.38 2.09; Ga 40: -0.45 -1.40 -1.64; In 1: 1.54 1.34 -1.32; O 94: 0.93 -0.43 -2.45; O 143: 2.64 -0.20 -0.22; O 90: -0.18 2.51 -1.06; In 12: 2.07 -0.84 1.76; O 77: 0.26 -2.96 -1.07; O 125: -2.13 -1.47 2.04; O 72: 2.04 2.57 0.39; O 159: -0.78 2.93 1.54; O 136: 1.22 -2.80 1.67; Zn 71: -0.71 -2.87 1.94; In 14: -3.25 -1.42 0.23; Zn 49: 2.63 -1.32 -2.07; Ga 37: 0.45 3.57 0.35; O 97: -3.50 0.85 0.46; Zn 70: 1.01 1.75 3.24; O 138: -1.58 -1.62 -3.08", "about_this_form": ["A wider search in r²SCAN has since found a lower form at this site and charge."], "O": "atom 115", "is": "the most changed O within 4 Å", "neighbours_(and_how_many_O_each_metal_has)": "Ga at 1.81 Å (4 O), In at 2.12 Å (6 O), In at 2.15 Å (6 O)", "from_the_defect_Å": 1.58, "in_the_perfect_film": "Ga at 1.93 Å (5 O), Zn at 2.09 Å (4 O), Zn at 2.09 Å (4 O), In at 2.17 Å (6 O)", "moved_from_there_Å": 1.41, "initial-state_shift_in_r²SCAN_eV": -0.19, "of_which_the_change_from_the_perfect_film_eV": -0.43, "absorption_in_the_perfect_film": {"cross-section_in_Mb_at_every_0.5_eV_from_528_eV": {"r²SCAN, whole hole": "0.00 0.00 0.00 0.00 0.00 0.01 0.03 0.10 0.26 0.47 0.71 0.89 1.00 1.08 1.12 0.98 0.83 0.75 0.70 0.66 0.66 0.71 0.65 0.53 0.49 0.49 0.44 0.38 0.35 0.38 0.39 0.37 0.36 0.37 0.42 0.44 0.44 0.43 0.41 0.43 0.43", "r²SCAN, half a hole": "0.00 0.00 0.00 0.00 0.00 0.02 0.08 0.16 0.29 0.47 0.64 0.74 0.83 1.03 1.22 1.18 1.06 0.99 0.91 0.83 0.82 0.85 0.79 0.72 0.70 0.64 0.55 0.48 0.46 0.46 0.45 0.43 0.42 0.46 0.50 0.49 0.48 0.47 0.49 0.50 0.47", "LAK, whole hole": "0.00 0.00 0.00 0.00 0.00 0.01 0.03 0.11 0.26 0.48 0.74 0.91 0.99 1.07 1.07 0.93 0.80 0.71 0.64 0.62 0.64 0.68 0.62 0.51 0.48 0.48 0.43 0.37 0.34 0.36 0.37 0.36 0.35 0.37 0.42 0.44 0.45 0.42 0.41 0.43 0.43"}, "peaks_in_eV_(and_Mb)": {"r²SCAN, whole hole": "534.9 (1.12), 538.5 (0.71), 542.9 (0.39)", "r²SCAN, half a hole": "535.1 (1.23), 538.4 (0.85)", "LAK, whole hole": "534.8 (1.09), 538.5 (0.68), 545.9 (0.45)"}, "edge_eV": {"r²SCAN, whole hole": 531.98, "r²SCAN, half a hole": 531.86, "LAK, whole hole": 531.97}, "mean_energy_eV": {"r²SCAN, whole hole": 538.63, "r²SCAN, half a hole": 538.84, "LAK, whole hole": 538.62}}, "absorption_with_the_defect": {"cross-section_in_Mb_at_every_0.5_eV_from_528_eV": {"r²SCAN, whole hole": "0.00 0.00 0.00 0.00 0.00 0.02 0.07 0.22 0.42 0.65 0.88 0.93 0.91 0.87 0.80 0.70 0.58 0.52 0.48 0.48 0.52 0.59 0.66 0.68 0.64 0.62 0.59 0.50 0.45 0.45 0.49 0.51 0.48 0.45 0.45 0.44 0.40 0.36 0.31 0.29 0.30", "r²SCAN, half a hole": "0.00 0.00 0.00 0.00 0.01 0.05 0.13 0.25 0.38 0.60 0.83 0.95 0.92 0.91 0.89 0.84 0.73 0.64 0.59 0.58 0.60 0.67 0.77 0.79 0.80 0.80 0.72 0.63 0.58 0.56 0.58 0.58 0.55 0.54 0.54 0.52 0.48 0.42 0.38 0.36 0.36", "LAK, whole hole": "0.00 0.00 0.00 0.00 0.00 0.02 0.09 0.24 0.44 0.69 0.90 0.94 0.91 0.82 0.74 0.67 0.57 0.50 0.45 0.45 0.49 0.55 0.63 0.65 0.62 0.61 0.57 0.49 0.46 0.47 0.49 0.50 0.45 0.43 0.43 0.42 0.39 0.34 0.30 0.29 0.29"}, "peaks_in_eV_(and_Mb)": {"r²SCAN, whole hole": "533.5 (0.93), 539.3 (0.68), 543.4 (0.51)", "r²SCAN, half a hole": "533.5 (0.96), 540.3 (0.80)", "LAK, whole hole": "533.5 (0.94), 539.3 (0.65), 543.3 (0.50)"}, "edge_eV": {"r²SCAN, whole hole": 531.57, "r²SCAN, half a hole": 531.5, "LAK, whole hole": 531.52}, "mean_energy_eV": {"r²SCAN, whole hole": 538.69, "r²SCAN, half a hole": 538.93, "LAK, whole hole": 538.64}}, "change_from_the_perfect_film_eV": {"edge": {"r²SCAN, whole hole": -0.41, "r²SCAN, half a hole": -0.36, "LAK, whole hole": -0.45}, "mean energy": {"r²SCAN, whole hole": 0.06, "r²SCAN, half a hole": 0.09, "LAK, whole hole": 0.02}}, "run_times": ["r²SCAN ground state, with core levels and field gradients, in VASP, 2 runs (167 to 168 atoms): 931 to 976 s each on 16 vCPUs (AMD EPYC).", "r²SCAN single point with a core hole, and its absorption at that density, in VASP, 2 runs (167 to 168 atoms): 2,898 to 3,136 s each on 16 vCPUs (AMD EPYC, Intel Xeon).", "r²SCAN single point with half a core hole, and its absorption at that density, in VASP, 2 runs (167 to 168 atoms): 1,937 to 3,128 s each on 16 vCPUs (Intel Xeon).", "LAK single point with a core hole, and its absorption at that density, in VASP, 2 runs (167 to 168 atoms): 3,129 to 3,323 s each on 16 vCPUs (AMD EPYC).", "LAK ground state, with core levels and field gradients, in VASP, 2 runs (167 to 168 atoms): 1,159 to 1,372 s each on 16 vCPUs (AMD EPYC)."]}